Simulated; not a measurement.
{"subject": "A step of wet etching: the Sn–N bond of SnF₃–NHSn(OH)₃, attacked in water by HCl, with 3 further water molecules", "context": "The cluster is a free molecule that stands for one site of the oxidised surface of a nitride of Sn, with no lattice to hold it. A metal starts with at most four neighbours here, fewer than it has in many solids, and so may react far more easily than its film. Its levels include its uptake of water, which is taken to be fast, so they aren't like for like with a nonmetal's. It can take up only the case's own few waters, which it shares with any second metal, so it may still have too few. The etchant is met in hydrochloric acid and the SC-2 clean. Clusters and etchants are crossed systematically, so this needn't be a workable etch, and one step's rate isn't a film's etch rate.", "cluster_smiles": "[OH][Sn]([OH])([OH])[NH:2][Sn:1]([F])([F])[F]", "etchant_smiles": "[ClH:3]", "numbered_atoms": "1 is the centre, 2 leaves it, and 3 or an atom like it attacks. Protons on N, O, S and halogens are free to move, so the names are of the starting forms.", "total_charge": 0, "method": {"search": "A learned potential (OrbMol-v2), with a correction for the solvent that we fitted to DFT, searched at random for the complexes, intermediates and saddles, with protons passing directly or by way of the other molecules. It kept only paths on which the named etchant breaks the named bond, though a water may bind the centre too, and which leave the cluster's other bonds whole. So an attack by another of the molecules, on another bond or on a capping group may be faster. It also left out structures with a further bridge to a metal, which can be much lower. Most of that search ran on a quicker network that we taught to copy the potential, which then refined the lowest. A second search tried more of the waters on each metal, and other ways of sharing them and their protons, at the minima and saddles of the likelier paths, and a third did so again at those that then seemed to decide the barrier. DFT converged those that seemed clearly lower, and ωB97M-V chose among them. B3LYP-D4 binds each of a metal's ligands about 10 kJ/mol more weakly than ωB97M-V. That, and its liking for H₃O⁺, were then allowed for in choosing those forms, the paths and the side wells. All structures are closed shells, so no path by way of radicals, or of the solid's own electrons and holes, was searched.", "structures_and_vibrations": "B3LYP-D4 in PySCF, in a C-PCM continuum of water with SMD's radii (but at least 2 Å for metals), then converged the lowest candidates, followed each saddle downhill to both its ends by relaxations in short steps, and gave the vibrations, by differences of its forces. Its basis is def2-SVP on H to F, and def2-TZVP on heavier atoms without the main groups' f functions, with diffuse functions on N, chalcogens and halogens. Every structure, vibration and energy here is from DFT or beyond. ", "energies": "Final energies are single points by PySCF, in the def2-TZVPD basis with density fitting, in SMD's continuum of water at 25 °C, with SMD18's radii for Br and I and at least 2 Å for each metal. Elements past Kr have def2's scalar-relativistic core potentials, and there is no other relativity, no spin–orbit coupling and no counterpoise correction. The second continuum is C-PCM, with 1.2 times the van der Waals radii (1.32 Å for H, and at least 2.4 Å for metals) and no surface tensions. The values in a vacuum are on the same structures. There most ions with two or more negative charges don't bind their last electrons, which only the basis holds in. CCSD(T) is a composite estimate of its basis limit in a vacuum, with ωB97M-V's solvation energy added: Hartree–Fock in quadruple zeta, MP2's correlation extrapolated from triple and quadruple zeta (both by PySCF), and Psi4's DLPNO-CCSD(T) less its local MP2 in triple zeta, with its normal cut-offs, but for a tight one on pairs and looser ones on triples. The bases are jun-cc-pV(n+d)Z for H, B to F and Al to Cl, cc-pwCVnZ for the d block, and aug-cc-pwCVnZ less its highest diffuse shell for the heavier p block, with core potentials from Cu on. The d block's outer cores and the heavier p block's d shells are correlated, and other cores are frozen. On 14 small reactions of ours, the local approximation was 0.014 eV (0.6% of their mean size) from canonical CCSD(T) on average, and at most 0.04 eV (3%), and bound every complex a little too weakly.", "charges_and_bond_orders": "Charges, Wiberg's bond orders (both in intrinsic atomic orbitals) and frontier levels are ωB97M-V's in SMD. Atoms are numbered by their lines in that point's own structure, and angles are in degrees.", "free_energies": "A free energy adds to each method's energy the zero-point and thermal terms of a rigid rotor and harmonic oscillator, with Grimme's free-rotor entropy for soft modes, at 1 mol/L. Each state is the lowest arrangement that was found for it, with no symmetry number or entropy of conformers, so values are for one bond. Changes of conformer and of hydrogen bonds, the moves of protons away from an intermediate's centre or within the reactants' and products' complexes, and a metal's uptake of water are all taken to be fast.", "barriers_and_rates": "The barrier is the largest rise in free energy along the path, from the separate reactants, their complex, or any intermediate that is reached before that rise's top. B3LYP-D4, with estimated thermal terms, judges which minima off the path are so reached. But where such a minimum seemed deep enough to raise the barrier, and its way in lay within about 30 kJ/mol of that top, ωB97M-V at 25 °C settles it for all methods. Every method's barrier is along the path that is lowest by ωB97M-V, which needn't be its own lowest. Rates are Eyring's, with no tunnelling or recrossing. The continuum is that of pure water at 25 °C at every temperature, which is a rough stand-in for a hot or concentrated bath, and its own entropy is counted in the energy. Bringing molecules together costs a gas's entropy here, so a barrier from the separate reactants probably grows too fast with temperature, by roughly 15 kJ/mol in 100 K, and these rates give no reliable activation energy."}, "known_errors": "These calculations missed their check against measurements, in every method. On 31 measured rates of molecules in water, ωB97M-V's barriers are 13 kJ/mol (17%) off on average, which is over a hundredfold in rate. It orders 49 of 53 clearly different pairs of molecules' rates rightly, but its differences are about as far off as the measured ones are large. Against 19 etch rates of Si, Ge and their compounds, each taken as one site's barrier, it's 27 kJ/mol (30%) off, and orders only 16 of 21 clear pairs rightly, so it doesn't predict selectivities. Its 22 activation energies are 30 kJ/mol (51%) too low on average. No molecule tested an oxidation, fluoride's attack on Si, or any bond of Si or Ge but Si–O, and nothing tested HfO₂, ZrO₂, a low-k film or any III–V compound but AlN. For metals, ωB97M-V's barriers are 15 kJ/mol (29%) too low on average for eight exchanges on dissolved Al and Ga. Against nine etch rates of metals' oxides they are 44 (54%) too low, and order only 8 of 14 clear pairs rightly. In our own tests, three new searches in place of the one, with an earlier and less thorough way of following them up, moved 102 barriers by 4 kJ/mol (6%) on average, 13 of them by over 10, and by at most 26. Converging and vibrating the structures again in a triple-zeta basis on every atom moved 21 smaller cases' barriers by 1.2 kJ/mol (1.4%) on average, and by at most 4. The forces leave out the grid's response. Adding it, on a finer grid, moved 34 structures' free energies by 0.3 kJ/mol on average (0.4% of a typical barrier), and by at most 3.", "separate_reactants": {"about": "The zero of every level is the cluster alone at 1 mol/L, and the etchant together with its waters at 1 mol/L, each in the continuum. That leaves out the coming together of Cl⁻ and H₃O⁺ from a dilute bath, whose free energy is +22 kJ/mol by ωB97M-V at 1 mol/L, from three waters round each. Its metal has taken up no more water there, so the other levels include any that it then binds.", "cluster": {"centre": "Sn6", "centre's_charge": 2.15, "centre's_neighbours": [{"atoms": "Sn6–N5", "group": "NH(Sn), which leaves", "length_ang": 1.978, "bond_order": 0.9, "charge": -1.14, "hydrogen_bonds_accepted": 0}, {"atoms": "Sn6–F7", "group": "F", "length_ang": 1.948, "bond_order": 0.57, "charge": -0.62, "hydrogen_bonds_accepted": 0, "angle_from_the_leaving_atom": 121}, {"atoms": "Sn6–F8", "group": "F", "length_ang": 1.943, "bond_order": 0.58, "charge": -0.61, "hydrogen_bonds_accepted": 0, "angle_from_the_leaving_atom": 115}, {"atoms": "Sn6–F9", "group": "F", "length_ang": 1.943, "bond_order": 0.58, "charge": -0.62, "hydrogen_bonds_accepted": 0, "angle_from_the_leaving_atom": 114}], "highest_filled_eV": -10.804, "lowest_empty_eV": -0.863}, "etchant_with_its_waters": {"molecules": "Cl⁻ + H₃O⁺ + 2 H₂O", "highest_filled_eV": -9.665}}, "mechanism": "binding first: the metal takes a new group, beside its waters or in place of one, and the bond breaks afterwards", "lowest_path_found": [{"point": "the reactants' complex", "molecules": "Sn₂H₁₁NO₆F₃⁺ + Cl⁻", "free_energy_at_25_C_kJ_per_mol": {"ωB97M-V": -159.7, "PBE0-D3(BJ)": -147.3, "r²SCAN-D4": -170.5, "LC-ωPBE-D3(BJ)": -158.1, "ωB97M-V in C-PCM": -166.9}, "energy_without_thermal_terms_by_ωB97M-V_kJ_per_mol": -249.5, "centre": "Sn6", "centre's_charge": 2.08, "centre's_neighbours": [{"atoms": "Sn6–N5", "group": "NH₂(Sn), which leaves", "length_ang": 2.18, "bond_order": 0.48, "charge": -0.95, "hydrogen_bonds_accepted": 0}, {"atoms": "Sn6–F7", "group": "F", "length_ang": 1.985, "bond_order": 0.5, "charge": -0.66, "hydrogen_bonds_accepted": 0, "angle_from_the_leaving_atom": 90}, {"atoms": "Sn6–F8", "group": "F", "length_ang": 1.976, "bond_order": 0.51, "charge": -0.65, "hydrogen_bonds_accepted": 0, "angle_from_the_leaving_atom": 174}, {"atoms": "Sn6–F9", "group": "F", "length_ang": 1.982, "bond_order": 0.5, "charge": -0.66, "hydrogen_bonds_accepted": 0, "angle_from_the_leaving_atom": 93}, {"atoms": "Sn6–O11", "group": "OH₂", "length_ang": 2.16, "bond_order": 0.38, "charge": -0.72, "hydrogen_bonds_accepted": 0, "angle_from_the_leaving_atom": 88}, {"atoms": "Sn6–O13", "group": "OH₂", "length_ang": 2.158, "bond_order": 0.38, "charge": -0.72, "hydrogen_bonds_accepted": 0, "angle_from_the_leaving_atom": 89}]}, {"point": "saddle 1", "what": "Between the two ends of its descents, Sn6–Cl10 forms.", "unstable_mode_per_cm": "58i", "that_mode_mostly_changes": ["Sn6–Cl10"], "free_energy_at_25_C_kJ_per_mol": {"ωB97M-V": -126.6, "PBE0-D3(BJ)": -109.2, "r²SCAN-D4": -134.7, "LC-ωPBE-D3(BJ)": -119.6, "ωB97M-V in C-PCM": -132.3}, "energy_without_thermal_terms_by_ωB97M-V_kJ_per_mol": -216.9, "centre": "Sn6", "centre's_charge": 2.06, "centre's_neighbours": [{"atoms": "Sn6–N5", "group": "NH₂(Sn), which leaves", "length_ang": 2.159, "bond_order": 0.51, "charge": -0.94, "hydrogen_bonds_accepted": 0}, {"atoms": "Sn6–F7", "group": "F", "length_ang": 1.982, "bond_order": 0.52, "charge": -0.65, "hydrogen_bonds_accepted": 0, "angle_from_the_leaving_atom": 168}, {"atoms": "Sn6–F8", "group": "F", "length_ang": 2.006, "bond_order": 0.46, "charge": -0.63, "hydrogen_bonds_accepted": 1, "angle_from_the_leaving_atom": 85}, {"atoms": "Sn6–F9", "group": "F", "length_ang": 1.972, "bond_order": 0.53, "charge": -0.64, "hydrogen_bonds_accepted": 0, "angle_from_the_leaving_atom": 88}, {"atoms": "Sn6–Cl10", "group": "Cl", "length_ang": 3.406, "bond_order": 0.11, "charge": -0.73, "hydrogen_bonds_accepted": 2, "angle_from_the_leaving_atom": 69}, {"atoms": "Sn6–O12", "group": "OH", "length_ang": 2.004, "bond_order": 0.62, "charge": -0.87, "hydrogen_bonds_accepted": 1, "angle_from_the_leaving_atom": 99}]}, {"point": "intermediate 1", "what": "an intermediate with the bond whole, and a new group other than water on the metal", "molecules": "Sn₂H₁₁NO₆ClF₃", "free_energy_at_25_C_kJ_per_mol": {"ωB97M-V": -214.6, "PBE0-D3(BJ)": -193.7, "r²SCAN-D4": -221.4, "LC-ωPBE-D3(BJ)": -209.6, "ωB97M-V in C-PCM": -229.0}, "energy_without_thermal_terms_by_ωB97M-V_kJ_per_mol": -295.5, "centre": "Sn6", "centre's_charge": 1.92, "centre's_neighbours": [{"atoms": "Sn6–N5", "group": "NH₂(Sn), which leaves", "length_ang": 2.173, "bond_order": 0.5, "charge": -0.95, "hydrogen_bonds_accepted": 0}, {"atoms": "Sn6–F7", "group": "F", "length_ang": 2.038, "bond_order": 0.4, "charge": -0.63, "hydrogen_bonds_accepted": 1, "angle_from_the_leaving_atom": 89}, {"atoms": "Sn6–F8", "group": "F", "length_ang": 1.993, "bond_order": 0.49, "charge": -0.67, "hydrogen_bonds_accepted": 0, "angle_from_the_leaving_atom": 175}, {"atoms": "Sn6–F9", "group": "F", "length_ang": 2.003, "bond_order": 0.47, "charge": -0.68, "hydrogen_bonds_accepted": 0, "angle_from_the_leaving_atom": 90}, {"atoms": "Sn6–Cl10", "group": "Cl", "length_ang": 2.415, "bond_order": 0.69, "charge": -0.49, "hydrogen_bonds_accepted": 0, "angle_from_the_leaving_atom": 93}, {"atoms": "Sn6–O12", "group": "OH₂", "length_ang": 2.159, "bond_order": 0.37, "charge": -0.73, "hydrogen_bonds_accepted": 0, "angle_from_the_leaving_atom": 91}]}, {"point": "held point 1", "what": "No lower saddle was found for this part, in which Sn6–N5 breaks. In its place this is the structure relaxed with N5–Sn6 held apart, from which DFT falls to the bonded side when it's let go.", "force_left_on_that_bond_eV_per_ang": 0.07, "free_energy_at_25_C_kJ_per_mol": {"ωB97M-V": -118.2, "PBE0-D3(BJ)": -103.5, "r²SCAN-D4": -122.7, "LC-ωPBE-D3(BJ)": -110.3, "ωB97M-V in C-PCM": -126.3}, "energy_without_thermal_terms_by_ωB97M-V_kJ_per_mol": -194.3, "centre": "Sn6", "centre's_charge": 1.96, "centre's_neighbours": [{"atoms": "Sn6–N5", "group": "NH₂(Sn), which leaves", "length_ang": 3.698, "bond_order": 0.03, "charge": -1.0, "hydrogen_bonds_accepted": 0}, {"atoms": "Sn6–F7", "group": "F", "length_ang": 1.983, "bond_order": 0.49, "charge": -0.61, "hydrogen_bonds_accepted": 1, "angle_from_the_leaving_atom": 67}, {"atoms": "Sn6–F8", "group": "F", "length_ang": 2.011, "bond_order": 0.45, "charge": -0.64, "hydrogen_bonds_accepted": 1, "angle_from_the_leaving_atom": 93}, {"atoms": "Sn6–F9", "group": "F", "length_ang": 1.993, "bond_order": 0.49, "charge": -0.66, "hydrogen_bonds_accepted": 0, "angle_from_the_leaving_atom": 76}, {"atoms": "Sn6–Cl10", "group": "Cl", "length_ang": 2.349, "bond_order": 0.8, "charge": -0.42, "hydrogen_bonds_accepted": 0, "angle_from_the_leaving_atom": 172}, {"atoms": "Sn6–O12", "group": "OH", "length_ang": 2.0, "bond_order": 0.63, "charge": -0.86, "hydrogen_bonds_accepted": 1, "angle_from_the_leaving_atom": 67}]}, {"point": "the products' complex", "molecules": "SnH₄O₂ClF₃ + SnH₇NO₄", "free_energy_at_25_C_kJ_per_mol": {"ωB97M-V": -213.6, "PBE0-D3(BJ)": -199.2, "r²SCAN-D4": -226.0, "LC-ωPBE-D3(BJ)": -212.8, "ωB97M-V in C-PCM": -227.9}, "energy_without_thermal_terms_by_ωB97M-V_kJ_per_mol": -296.0, "centre": "Sn6", "centre's_charge": 1.97, "centre's_neighbours": [{"atoms": "Sn6–N5", "group": "NH₃(Sn), which leaves", "length_ang": 4.286, "bond_order": 0, "charge": -0.79, "hydrogen_bonds_accepted": 0}, {"atoms": "Sn6–F7", "group": "F", "length_ang": 2.0, "bond_order": 0.45, "charge": -0.64, "hydrogen_bonds_accepted": 1}, {"atoms": "Sn6–F8", "group": "F", "length_ang": 1.99, "bond_order": 0.48, "charge": -0.67, "hydrogen_bonds_accepted": 0}, {"atoms": "Sn6–F9", "group": "F", "length_ang": 1.988, "bond_order": 0.49, "charge": -0.66, "hydrogen_bonds_accepted": 0}, {"atoms": "Sn6–Cl10", "group": "Cl", "length_ang": 2.392, "bond_order": 0.72, "charge": -0.47, "hydrogen_bonds_accepted": 0}, {"atoms": "Sn6–O12", "group": "OH₂", "length_ang": 2.141, "bond_order": 0.38, "charge": -0.72, "hydrogen_bonds_accepted": 0}, {"atoms": "Sn6–O13", "group": "OH₂", "length_ang": 2.149, "bond_order": 0.38, "charge": -0.73, "hydrogen_bonds_accepted": 0}]}], "barrier": {"at_25_C_kJ_per_mol": {"ωB97M-V": 96.5, "PBE0-D3(BJ)": 90.2, "r²SCAN-D4": 98.8, "LC-ωPBE-D3(BJ)": 99.4, "ωB97M-V in C-PCM": 102.7}, "range_over_the_methods_kJ_per_mol": 12.5, "that_range_as_percent_of_ωB97M-V's_barrier": 13, "by_ωB97M-V_it_runs": "from intermediate 1 to held point 1", "its_parts_by_ωB97M-V_kJ_per_mol": {"energy_in_a_vacuum": 75.1, "the_continuum": 26.2, "zero_point_energy": -4.5, "thermal_enthalpy": -0.2, "minus_T_times_entropy": -0.1}, "the_same_rise_by_the_structures'_B3LYP-D4_kJ_per_mol": 89.1}, "rates": [{"celsius": 25, "barrier_by_ωB97M-V_kJ_per_mol": 96.5, "log10_of_the_rate_per_second_with_1_mol_per_L_of_etchant_with_its_parts_together": {"ωB97M-V": -4.1, "PBE0-D3(BJ)": -3.0, "r²SCAN-D4": -4.5, "LC-ωPBE-D3(BJ)": -4.6, "ωB97M-V in C-PCM": -5.2}}, {"celsius": 80, "barrier_by_ωB97M-V_kJ_per_mol": 96.9, "log10_of_the_rate_per_second_with_1_mol_per_L_of_etchant_with_its_parts_together": {"ωB97M-V": -1.5, "PBE0-D3(BJ)": -0.5, "r²SCAN-D4": -1.8, "LC-ωPBE-D3(BJ)": -1.9, "ωB97M-V in C-PCM": -2.4}}], "net_reaction": {"about": "That bond's reaction with the neutral reagent, between separate molecules in the continuum with no explicit water, each at 1 mol/L but for water, which is pure. Against eight measured equilibria, ωB97M-V's net reactions are 28 kJ/mol (109%) too favourable for the four in which HF replaces a borate's OH, and 6 (47%) off on average for the rest.", "smiles": "Cl + [OH][Sn]([OH])([OH])[NH][Sn]([F])([F])[F] >> [F][Sn]([F])([F])[Cl] + [NH2][Sn]([OH])([OH])[OH]", "free_energy_at_25_C_kJ_per_mol": {"ωB97M-V": -46.9, "PBE0-D3(BJ)": -49.8, "r²SCAN-D4": -51.1, "LC-ωPBE-D3(BJ)": -41.3, "CCSD(T)": -43.5, "ωB97M-V in C-PCM": -48.8}, "energy_without_thermal_terms_by_ωB97M-V_kJ_per_mol": -42.0}, "starts_in_the_search": 12521, "doubts": ["Some of these results are doubtful; see the notes after them."], "series": ["MF₃–NHM(OH)₃, in which what changes is the element M", "SnF₃–NHSn(OH)₃ with each etchant"], "structures_ang": {"the separate cluster": ["O 1.483 -2.044 1.238", "Sn 0.034 -0.720 0.980", "O -0.537 -0.207 2.809", "O -1.478 -1.328 -0.150", "N 0.792 0.817 -0.112", "Sn 0.210 1.425 -1.902", "F 0.390 0.282 -3.469", "F 1.083 3.043 -2.533", "F -1.678 1.873 -1.998", "H 1.307 -2.628 1.995", "H -1.299 0.397 2.785", "H -2.107 -1.884 0.339", "H 1.798 0.973 0.018"], "the reactants' complex": ["O -2.246 0.565 0.971", "Sn -0.256 0.639 1.461", "O -0.320 0.773 3.428", "O 0.055 2.072 0.095", "N 0.109 -1.216 0.462", "Sn -0.192 -1.335 -1.694", "F -1.297 -2.966 -1.458", "F -0.551 -1.250 -3.635", "F 1.488 -2.351 -1.964", "Cl 3.671 0.628 -0.700", "O 0.899 0.520 -1.886", "O 1.914 0.842 1.741", "O -1.997 -0.176 -1.460", "H -2.767 -0.031 1.536", "H -1.238 0.703 3.743", "H -0.773 2.537 -0.115", "H 1.075 -1.518 0.648", "H -0.497 -1.930 0.888", "H 1.869 0.466 -1.605", "H 0.532 1.244 -1.289", "H 2.513 0.761 0.930", "H 2.307 0.291 2.441", "H -2.078 0.602 -2.040", "H -2.221 0.130 -0.498"], "saddle 1": ["O -0.325 -2.248 1.949", "Sn -0.071 -1.366 0.162", "O -0.024 -2.997 -0.992", "O -2.217 -0.956 -0.213", "N -0.168 0.527 1.207", "Sn -0.433 2.444 0.249", "F -1.014 4.234 -0.373", "F -2.255 1.753 -0.223", "F -0.137 3.275 2.013", "Cl 2.873 1.769 0.718", "O 0.228 -0.406 -1.790", "O 0.662 2.109 -1.395", "O 2.100 -1.130 0.276", "H -0.303 -3.216 1.877", "H -0.178 -3.797 -0.463", "H -2.603 -1.422 -0.977", "H 0.680 0.608 1.781", "H 2.441 -0.186 0.384", "H -0.938 0.424 1.881", "H 0.406 0.594 -1.771", "H 1.598 2.069 -1.093", "H -2.423 0.006 -0.324", "H -0.497 -0.559 -2.421", "H 2.598 -1.527 -0.462"], "intermediate 1": ["O -0.498 -2.343 1.614", "Sn -0.036 -1.389 -0.104", "O -0.049 -2.924 -1.405", "O -1.884 -0.727 -0.684", "N 0.310 0.410 1.068", "Sn -0.241 2.456 0.587", "F 0.648 2.233 -1.234", "F -0.862 4.264 0.024", "F -1.342 2.563 2.257", "Cl 1.765 3.346 1.594", "O 1.014 -0.262 -1.717", "O -2.014 1.759 -0.430", "O 2.143 -1.909 0.322", "H -0.718 -3.272 1.444", "H 0.778 -3.430 -1.358", "H -2.142 -1.062 -1.558", "H 1.317 0.434 1.269", "H 2.370 -1.988 1.265", "H -0.131 0.218 1.976", "H 0.907 0.730 -1.667", "H -2.847 2.026 -0.006", "H -2.045 0.724 -0.574", "H 0.747 -0.540 -2.610", "H 2.811 -1.320 -0.072"], "held point 1": ["O -1.705 -2.042 1.150", "Sn 0.309 -1.494 0.452", "O 0.380 -0.348 2.064", "O 0.886 -3.340 0.905", "N -0.395 -0.824 -1.322", "Sn 0.510 2.671 -0.520", "F -1.320 2.198 0.083", "F 1.087 2.206 1.349", "F -0.218 2.787 -2.372", "Cl 0.845 4.979 -0.247", "O 2.359 -0.813 -0.093", "O 2.062 1.568 -1.131", "O -2.982 0.222 1.083", "H -2.158 -2.732 0.635", "H 0.689 0.559 1.854", "H 1.836 -3.467 0.751", "H -1.271 -1.288 -1.573", "H -3.756 0.241 0.499", "H 0.282 -0.982 -2.072", "H 2.830 -1.380 -0.729", "H -2.365 0.890 0.714", "H 2.070 1.489 -2.100", "H 2.314 0.112 -0.505", "H -2.290 -1.211 1.124"], "the products' complex": ["O -1.107 -1.245 0.813", "Sn -1.013 0.606 1.643", "O -2.600 1.558 2.401", "O -0.402 0.001 3.479", "N -1.765 1.301 -0.313", "Sn 1.518 -0.602 -2.303", "F 0.343 1.011 -2.183", "F 2.655 -2.216 -2.050", "F 3.052 0.506 -2.913", "Cl 0.818 -1.187 -4.514", "O 0.729 1.512 1.104", "O 2.105 -0.105 -0.305", "O -0.140 -1.694 -1.479", "H -0.846 -1.936 1.444", "H -2.625 1.468 3.368", "H 0.418 -0.515 3.423", "H -1.051 1.178 -1.050", "H -0.492 -1.496 -0.520", "H -2.009 2.296 -0.278", "H 1.271 1.727 1.882", "H 2.278 -0.869 0.273", "H 1.551 0.573 0.246", "H -0.082 -2.660 -1.573", "H -2.607 0.791 -0.595"]}, "notes_on_the_results": {"doubts": ["The highest point of the climb is held point 1, and no saddle, so the barrier is only a rough one."]}, "run_times": ["search by a learned potential (OrbMol-v2) plus a model of solvation (24 atoms): 665 s on 32 vCPUs (AMD EPYC).", "convergence of saddles, with the descents to their ends, by B3LYP-D4 in C-PCM water, in PySCF, 2 runs (24 atoms): 709 to 896 s each on 16 vCPUs (AMD EPYC).", "relaxation of the lowest candidates by B3LYP-D4 in C-PCM water, in PySCF, 3 runs (24 atoms): 438 to 756 s each on 16 vCPUs (AMD EPYC).", "search by a learned potential (OrbMol-v2) plus a model of solvation, 7 runs (11 to 24 atoms): 124 to 1,176 s each on 16 vCPUs (AMD EPYC, Intel Xeon).", "vibrations by B3LYP-D4 in C-PCM water, in PySCF, 5 runs (24 atoms): 551 to 799 s each on 32 vCPUs (AMD EPYC, Intel Xeon).", "def2-TZVPD single points in PySCF, in four functionals in SMD water, and in ωB97M-V also in C-PCM and a vacuum, 5 runs (24 atoms): 598 to 894 s each on 8 vCPUs (AMD EPYC, Intel Xeon).", "relaxation of the lowest candidates by B3LYP-D4 in C-PCM water, in PySCF (13 atoms): 310 s on 8 vCPUs (AMD EPYC).", "vibrations by B3LYP-D4 in C-PCM water, in PySCF (13 atoms): 198 s on 16 vCPUs (Intel Xeon).", "relaxation of the lowest candidates by B3LYP-D4 in C-PCM water, in PySCF, 4 runs (2 to 11 atoms): 16 to 324 s each on 4 vCPUs (AMD EPYC).", "vibrations by B3LYP-D4 in C-PCM water, in PySCF, 4 runs (2 to 11 atoms): 7 to 170 s each on 4 vCPUs (AMD EPYC).", "search by a learned potential (OrbMol-v2) plus a model of solvation, 3 runs (2 to 10 atoms): 9 to 267 s each on 4 vCPUs (AMD EPYC).", "def2-TZVPD single points in PySCF, in four functionals in SMD water, and in ωB97M-V also in C-PCM and a vacuum, 5 runs (2 to 13 atoms): 9 to 374 s each on 4 vCPUs (AMD EPYC)."]}